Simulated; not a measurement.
{"formula": "BaHfPt", "space_group": "P4/nmm", "property": "electric field gradients and quadrupole couplings", "method": {"name": "r²SCAN", "program": "dft", "known_error": "These runs use's own PAW data, which differ from the ground state's."}, "notes": ["The gradients are for atoms at rest. Vzz is the tensor's principal value of largest size. A coupling is the size of eQVzz/h, for the isotope's tabulated quadrupole moment Q (Stone, IAEA, INDC(NDS)-0833, 2021).", "Spin–orbit coupling is left out, which can move the gradients at and beside Hf and Pt. In our tests it moved some heavy elements' by next to nothing, and Bi's in Bi₂Se₃ by over half.", "We haven't compared a gradient at Pt with measurement, so the known error doesn't cover it."], "caution": "Some of these results are doubtful; see the notes after them.", "values": {"sites": {"Ba": {"Vzz_1e21_V_per_m2": -6.17, "asymmetry": 0.0, "isotope": "137Ba", "quadrupole_coupling_size_MHz": 35.2, "highest_NQR_line_MHz": 17.6}, "Hf": {"Vzz_1e21_V_per_m2": 18.7, "asymmetry": 0.0, "isotope": "177Hf", "quadrupole_coupling_size_MHz": 1525, "highest_NQR_line_MHz": 327}, "Pt": {"Vzz_1e21_V_per_m2": -11.7, "asymmetry": 0.0, "Vzz_axis": "along c"}}}, "structure": {"origin_choice": 2, "cell": {"a": 4.754, "c": 7.546}, "sites": [["Ba", "2c", 0.25, 0.25, 0.3735], ["Hf", "2a", 0.75, 0.25, 0], ["Pt", "2c", 0.25, 0.25, 0.8349]], "relaxed_in": "r²SCAN", "starting_structure": "a calculated one from the Alexandria database"}, "ground_state": {"method": "r²SCAN", "program": "dft", "energy_above_hull_meV_per_atom": null, "magnetic_order": "none"}, "notes_on_the_results": {"notes": ["By Löwdin's projections in the DFT code, Pt's d orbitals hold 8.89 electrons, and dxy + dx²−y² − (dxz + dyz)/2 − dz² is −0.09, with z along the axis of Vzz. These counts move charge from anions to cations, so they compare only between sites with like neighbours, and to about 0.03 electron. A positive imbalance makes Vzz more positive, but uneven p orbitals, which aren't counted, often outweigh it.", "The gradient at Pt is what is left of large parts that cancel.", "At Ba and Hf, a coarser mesh of k-points may change the gradient by up to a quarter, or by 0.04 × 10²¹ V/m² where it is small.", "The remaining notes are on the crystal's structure and ground state.", "We don't give the energy above the hull, which is in doubt."]}, "run_times": {"this_property": ["r²SCAN single point with electric field gradients (6 atoms, 2,268 k-points): 62 s on 4 vCPUs (Intel Xeon).", "r²SCAN single point with electric field gradients on a coarser k-mesh as a check (6 atoms, 1,210 k-points): 1.7 min on 4 vCPUs (Intel Xeon).", "r²SCAN single point (6 atoms, 512 k-points): 20 s on 4 vCPUs (AMD EPYC).", "Together these used 12 vCPU-minutes."]}}